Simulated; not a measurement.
{"formula": "Au4ZnGa2", "space_group": "R-3m", "property": "optical response and colour of a metal", "method": {"name": "r²SCAN", "program": "dft", "known_error": "In our tests on 21 metals, its reflectance near 633 nm missed the measured one by 4 percentage points in the median, but by 19 to 28 in copper, TiN and AuAl₂, and in an earlier test by 38 in VN."}, "notes": ["The spectrum is that of independent particles, without local fields or spin–orbit coupling. The free electrons' damping isn't calculated, but taken as 0.1 eV. The transitions between bands are smeared by 0.1 eV, and their lifetimes, which would smooth peaks and dips, are left out.", "A reflectance is a flat surface's at normal incidence, and the colour is that of its mirror reflection in daylight. They and ε are means over polarisations. The film is free-standing and has that mean ε, and the sunlight is AM1.5G. The sphere is far smaller than the wavelength, and a value for a range is a mean over photon energy. The dip is the lowest clear local minimum from 390 to 750 nm, and its place is only rough.", "r²SCAN puts the filled d bands of Au too high, so any transitions from them begin too low, in a true metal by some tenths of an eV.", "The lowest plasmon is taken as the first energy at which ε₁ rises through zero with an ε₂ under 2, or under 5 if that zero is sharp. The strongest peak of energy loss can lie far higher. Over 8 eV ε₁ often grazes zero, so the plasmon can be many eV wide, and another zero could have counted. Its energy hasn't been tested against measurement."], "structure": {"cell": {"a": 4.407, "c": 21.755}, "sites": [["Au", "6c", 0, 0, 0.1244], ["Au", "6c", 0, 0, 0.3763], ["Zn", "3a", 0, 0, 0], ["Ga", "6c", 0, 0, 0.244]], "relaxed_in": "r²SCAN", "starting_structure": "a calculated one from the Alexandria database"}, "values": {"unscreened_plasma_energy_of_free_electrons_eV": 7.86, "least_unscreened_plasma_energy_over_polarisations_eV": 7.42, "polarisation_of_plasmon_and_onset": "none, as they are those of the mean ε", "lowest_plasmon_eV": 11.1, "interband_onset_eV": null, "reflectance_percent": {"450 nm": 71, "550 nm": 68, "633 nm": 70, "650 nm": 71}, "permittivity_at_633_nm": {"ε1": -14, "ε2": 16}, "dip_in_reflectance": {"wavelength_nm": 480, "reflectance_percent": 67}, "interband_ε2": {"0.5 eV": 76, "0.75 eV": 85, "1 eV": 29, "1.25 eV": 16, "1.5 eV": 12, "2 eV": 15, "3 eV": 7.7, "5 eV": 3.9}, "plasmonic_quality_−ε1/ε2_at_633_nm": 0.85, "colour_CIELAB": {"L*": 86, "a*": 3, "b*": -2, "C*": 3}, "sunlight_absorbed_by_an_opaque_piece_percent": 21, "daylight_through_a_10_nm_film_percent": 23, "width_of_hyperbolic_range_eV": 0.0, "absorption_of_a_small_sphere_in_water_um2_per_um3": {"400 to 700 nm": 14, "700 to 1350 nm": 2.4}, "mean_interband_ε2_from_800_to_2500_nm": 42}, "ground_state": {"method": "r²SCAN", "program": "dft", "energy_above_hull_meV_per_atom": 74, "magnetic_order": "none"}, "notes_on_the_results": {"notes": ["The free electrons' plasma energy is 7.86 eV (8.1 across c and 7.4 along c). The mean ε₁ first rises through zero at 6.11 eV, but with an ε₂ of 3.8 that is too damped to count as a plasmon. With such a loss a zero counts only if its width is under a fifth of its energy, and this one's width is more than that energy. The lowest zero that is sharp, or has little loss, is the plasmon at 11.10 eV.", "Up to 8 eV, the mean ε₂ of the transitions between bands has local peaks of 15 at 2.0 eV and 4.6 at 7.7 eV. It is already over 1 at 0.3 eV, the lowest energy that is looked at, so no onset is given. A clear window, in which it stays under 1 just above the plasmon, is looked for only where the plasmon lies under 5 eV.", "At 633 nm, depending on the polarisation, it reflects 70% across c and 72% along c, a contrast of 2 points.", "Between 0.5 and 5 eV, a small sphere of it in water absorbs with its most prominent peak at 4.38 eV, where its cross-section for each volume is 116 μm² per μm³ and ε is −3.0 + 3.8i. The sphere's plasmon needs ε₁ near −3.5 and a small ε₂.", "From 6.48 eV to 7.06 eV, ε₁ is negative for one polarisation and positive for another, and that is the widest of several such stretches. But to count as hyperbolic it has to be larger in size than ε₂ in both, and no such range is 0.05 eV wide. Within that stretch it comes nearest at 6.96 eV, where ε is −0.06 + 4.1i across c and 0.07 + 4.2i along c."]}, "run_times": {"this_property": ["r²SCAN single point with independent-particle optics (7 atoms, 500 k-points, 96 bands, k·p interpolation between the k-points): 69 s on 4 vCPUs (AMD EPYC)."]}}